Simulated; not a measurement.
{"formula": "CaMgCuGe2", "space_group": "I-4m2", "property": "relaxed structure and formation energy", "method": {"name": "r²SCAN", "program": "dft", "known_error": "On alloys and other crystals with few anions or none in our tests, it missed measured formation enthalpies by 0.05 eV per atom and volumes by 1.5% on average. Its competing phases and elements may have used any of our builds. Put on one zero, their energies agreed within 0.13 meV per atom in nine of ten, but about one magnetic run in fifty ended in another state."}, "notes": ["A learned potential took the relaxation's first steps, and DFT finished it. No distortion of lower symmetry was looked for, except any that an order of spins or orbitals brings, so the crystal may be unstable against one.", "The hull is built from a list of measured and predicted phases of these elements, in the same method. Most of those were relaxed by a learned potential and then loosely by DFT, which in a few left the potential's cell as it was.", "In our tests the cohesive energies of 22 transition metals missed by 0.4 eV per atom on average, and a compound carries its elements' errors in proportion.", "The states at the Fermi level are averaged over about 0.1 eV.", "The formation energy is relative to fcc Ca, hcp Mg, fcc Cu and diamond Ge.", "Our list of phases has no other structure of this formula, so none was compared."], "structure": {"cell": {"a": 4.188, "c": 11.012}, "sites": [["Ca", "2a", 0, 0, 0], ["Mg", "2c", 0, 0.5, 0.25], ["Cu", "2d", 0, 0.5, 0.75], ["Ge", "4e", 0, 0, 0.3887]], "relaxed_in": "r²SCAN", "before_relaxation": {"source": "a calculated one from the Alexandria database", "space_group": "I-4m2", "cell": {"a": 4.22, "c": 11.132}, "sites": [["Ca", "2a", 0, 0, 0], ["Mg", "2c", 0, 0.5, 0.25], ["Cu", "2d", 0, 0.5, 0.75], ["Ge", "4e", 0, 0, 0.3886]]}}, "values": {"formation_energy_eV_per_atom": -0.437, "energy_above_hull_meV_per_atom": 34, "cohesive_energy_eV_per_atom": 3.53, "band_gap_eV": 0.0, "states_at_fermi_level_per_eV_per_atom": 0.2, "unenhanced_sommerfeld_coefficient_mJ_per_K2_per_mol_of_atoms": 0.48, "density_g_per_cm3": 4.7, "volume_Å3_per_atom": 19.31, "magnetic_order": "none", "dimensions_of_bonding": 3, "is_polar": false, "nearest_neighbours_Å": {"Ge–Ge": 2.45, "Cu–Ge": 2.59, "Mg–Ge": 2.59, "Ca–Ge": 3.2}, "neighbours": {"Ca": "8 Ge at 3.20 Å, 4 Mg at 3.46 Å and 4 Cu at 3.46 Å", "Mg": "4 Ge at 2.59 Å, 4 Cu at 2.96 Å and 4 Ca at 3.46 Å", "Cu": "4 Ge at 2.59 Å, 4 Mg at 2.96 Å and 4 Ca at 3.46 Å", "Ge": "1 Ge at 2.45 Å, 2 Mg at 2.59 Å, 2 Cu at 2.59 Å and 4 Ca at 3.20 Å"}, "lowest_mixture_of_other_formulas": [{"formula": "CaCu2Ge2", "space_group": "I4/mmm", "share_of_atoms": 0.4, "formation_energy_eV_per_atom": -0.414, "structure_is_from": "the Materials Project"}, {"formula": "Mg2Ge", "space_group": "Fm-3m", "share_of_atoms": 0.24, "formation_energy_eV_per_atom": -0.351, "structure_is_from": "the Materials Project"}, {"formula": "Ca2CuGe3", "space_group": "Fmmm", "share_of_atoms": 0.24, "formation_energy_eV_per_atom": -0.593, "structure_is_from": "Alexandria"}, {"formula": "CaMgGe", "space_group": "Pnma", "share_of_atoms": 0.12, "formation_energy_eV_per_atom": -0.661, "structure_is_from": "the Materials Project"}], "energy_above_that_mixture_meV_per_atom": 34}, "notes_on_the_results": {"notes": ["No moments survive from a start with parallel spins."]}, "run_times": {"relaxation_and_ground_state": ["The learned potential PET-MAD, first guess at the structure, which DFT may not use (5 atoms): 13 s on 4 vCPUs (AMD EPYC).", "r²SCAN single point, 4 runs (5 atoms): from 7 s (400 k-points, light settings) to 10 s (864 k-points) on 4 vCPUs (AMD EPYC), summing to 35 s.", "r²SCAN relaxation, 2 runs (5 atoms): 17 s (400 k-points, 6 steps) and 18 s (864 k-points, 4 steps) on 4 vCPUs (AMD EPYC).", "r²SCAN single point with band energies (5 atoms, 512 k-points, bands at 187 k-points): 20 s on 4 vCPUs (AMD EPYC).", "Together these used 6.9 vCPU-minutes."]}}